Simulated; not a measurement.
{"formula": "C11H18N6", "space_group": "P-1", "property": "Bader charges", "method": {"name": "r²SCAN+rVV10, with Bader's analysis of the density", "program": "our DFT code", "known_error": "In our tests on over 100 crystals, our DFT code's and VASP's mean charges of an element differed by 0.01 e in the median, and by about 0.3 e at most, in perchlorates, where our DFT code's match a calculation with all the electrons."}, "notes": ["Sites are numbered by element in the order of the structure's list, and are given only where an element's atoms differ by 0.05 e or more.", "A Bader charge is not an oxidation state: in a salt it's usually smaller, and in an alloy it also counts how the atoms share the space.", "Our own script averages the atoms' charges, and gives any maximum of the density on a bond between two like atoms of a non-metal or metalloid to those atoms.", "The remaining notes are on the crystal's structure and ground state.", "In a crystal of molecules, the gap in r²SCAN+rVV10 was typically 35 to 45% narrower than by G₀W₀ in our tests."], "values": {"mean_charges_e": {"C": 0.61, "H": 0.04, "N": -1.23}, "charges_of_unlike_sites_e": {"C1": 0.32, "C2": 1.63, "C3": 0.79, "C4": 0.32, "C5": 0.36, "C6": 0.33, "C7": 0.33, "C8": 0.35, "C9": 0.34, "C10": 1.63, "C11": 0.34, "H1": 0.05, "H2": 0.06, "H3": 0.0, "H4": 0.08, "H5": 0.01, "H6": 0.0, "H7": 0.03, "H8": 0.04, "H9": 0.04, "H10": 0.03, "H11": 0.03, "H12": 0.04, "H13": 0.01, "H14": 0.04, "H15": 0.05, "H16": 0.01, "H17": 0.07, "H18": 0.07, "N1": -1.24, "N2": -1.28, "N3": -1.18, "N4": -1.27, "N5": -1.24, "N6": -1.18}, "mean_basin_volumes_Å3": {"C": 7.2, "H": 6.4, "N": 13.1}}, "structure": {"cell": {"a": 5.413, "b": 10.201, "c": 10.313, "alpha": 75.79, "beta": 82.88, "gamma": 84.04}, "sites": [["C", "2i", 0.0213, 0.3648, 0.1665], ["C", "2i", 0.0646, 0.8517, 0.8036], ["C", "2i", 0.1361, 0.0806, 0.8211], ["C", "2i", 0.1495, 0.2679, 0.2839], ["C", "2i", 0.2808, 0.7137, 0.9709], ["C", "2i", 0.291, 0.598, 0.3887], ["C", "2i", 0.3539, 0.8599, 0.9478], ["C", "2i", 0.3646, 0.8192, 0.4598], ["C", "2i", 0.4244, 0.0887, 0.6053], ["C", "2i", 0.4143, 0.2612, 0.7144], ["C", "2i", 0.4645, 0.5443, 0.2788], ["H", "2i", 0.0397, 0.8931, 0.2257], ["H", "2i", 0.0588, 0.5389, 0.8127], ["H", "2i", 0.0658, 0.2869, 0.3811], ["H", "2i", 0.1259, 0.1264, 0.907], ["H", "2i", 0.1499, 0.3849, 0.0734], ["H", "2i", 0.113, 0.6462, 0.3514], ["H", "2i", 0.142, 0.6881, 0.0589], ["H", "2i", 0.1859, 0.8675, 0.4249], ["H", "2i", 0.2521, 0.5193, 0.48], ["H", "2i", 0.27, 0.1029, 0.5421], ["H", "2i", 0.3491, 0.2804, 0.2764], ["H", "2i", 0.3474, 0.8929, 0.0413], ["H", "2i", 0.3603, 0.512, 0.2097], ["H", "2i", 0.3474, 0.7967, 0.5693], ["H", "2i", 0.4418, 0.6402, 0.9843], ["H", "2i", 0.4157, 0.5439, 0.6748], ["H", "2i", 0.4943, 0.9824, 0.6291], ["H", "2i", 0.4597, 0.1271, 0.1069], ["N", "2i", 0.1091, 0.1291, 0.2753], ["N", "2i", 0.1602, 0.9361, 0.8652], ["N", "2i", 0.1699, 0.7207, 0.8472], ["N", "2i", 0.346, 0.1334, 0.7294], ["N", "2i", 0.3845, 0.3423, 0.7942], ["N", "2i", 0.4458, 0.6989, 0.4086]], "relaxed_in": "r²SCAN+rVV10", "starting_structure": "a measured one from the Crystallography Open Database"}, "ground_state": {"method": "r²SCAN+rVV10", "program": "our DFT code", "energy_above_hull_meV_per_atom": 191, "magnetic_order": "none"}, "notes_on_the_results": {"notes": ["The remaining notes are on the crystal's structure and ground state.", "Its volume ends 6% smaller than in the measured structure from which it began. The calculation leaves out thermal and zero-point expansion."]}, "run_times": {"this_property": ["Our DFT code, r²SCAN+rVV10 single point with Bader charges (70 atoms, 80 k-points): 43 s on 16 vCPUs (AMD EPYC)."]}}